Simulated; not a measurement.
{"formula": "BaO2", "space_group": "P2_1/c", "property": "orbital make-up of the electronic states", "method": {"name": "r²SCAN, with Löwdin's projections of the states", "program": "our DFT code", "known_error": "In our tests on 61 crystals, our DFT code and VASP agreed within 0.05 eV on a centre and 1 point on a share nine times in ten, but another choice of orbitals often changes a share by 10 to 60% of itself, and typically moves a centre by 0.1 eV, or by 0.3 for an early metal's d and 0.7 for a metal's p."}, "notes": ["Our DFT code projects the states on free atoms' orbitals, made orthogonal by Löwdin's method, and our own script averages over energy, so counts and shares are approximate.", "A shell's centre is the mean energy of the middle 80% of its filled states, over all its element's atoms, and its marks are the means around their 10% and 90% points. Its count includes its share of the bonds, so a formally empty shell has one too.", "What a shell has below the lowest energy that is counted, as in the 2s bands of N, O and F, is left out, so its count can be short.", "Energies are from the valence-band top, and states are counted down to −12 eV, or −17 for Ba 5p. A shell may have gaps between its marks, so its centre is a mean and needn't be a level. Weight in a distant band can pull a mark far out, and the centre too.", "The shares of the highest filled and the lowest empty state are means over any states that are degenerate with them. Those within 0.3 eV can differ, since a flatter band nearby can outweigh that state.", "The rest of the states lies in shells that aren't named, such as most elements' outer s, or in no orbital, as between the atoms. Most metals' empty p shells aren't projected on, so their neighbours' counts and shares take in part of that weight.", "The empty d shell of Ba is projected on for the shares, and not for the counts.", "The d shell of Ba is wide enough to take in part of the neighbours' states, so its weight in the filled states can be too high.", "These states are calculated without spin–orbit coupling, which would split Ba 5p.", "The remaining notes are on the crystal's structure and ground state.", "A real form can lie above another if it is made at high pressure or temperature. DFT can also misrank two forms, as r²SCAN puts rutile above anatase, and hcp Co above bcc.", "The gap in r²SCAN is typically 20 to 30% too narrow, by our tests."], "values": {"filled_shells": {"Ba 5p": {"electrons_per_atom": 5.9, "centre_eV": -11.44, "lower_mark_eV": -11.9, "upper_mark_eV": -10.0}, "O 2p": {"electrons_per_atom": 4.7, "centre_eV": -2.98, "lower_mark_eV": -5.6, "upper_mark_eV": -0.3}}, "shares_within_0.3_eV_of_the_valence_band_top_percent": {"O 2p": 94, "Ba 5d": 3, "the rest": 3}, "shares_within_0.3_eV_of_the_conduction_band_bottom_percent": {"Ba 5d": 53, "O 2p": 21, "the rest": 27}, "shares_of_the_highest_filled_state_percent": {"O 2p": 95, "Ba 5d": 3, "the rest": 2}, "shares_of_the_lowest_empty_state_percent": {"Ba 5d": 77, "O 2p": 10, "the rest": 13}}, "structure": {"cell": {"a": 7.856, "b": 7.667, "c": 8.133, "beta": 120.23}, "sites": [["Ba", "4e", 0.0042, 0.1425, 0.1869], ["Ba", "4e", 0.4595, 0.5062, 0.2303], ["O", "4e", 0.2255, 0.692, 0.6939], ["O", "4e", 0.2379, 0.2086, 0.0363], ["O", "4e", 0.2779, 0.1114, 0.9017], ["O", "4e", 0.2784, 0.611, 0.8789]], "relaxed_in": "r²SCAN", "starting_structure": "a calculated one from the Materials Project"}, "ground_state": {"method": "r²SCAN", "program": "our DFT code", "energy_above_hull_meV_per_atom": 73, "magnetic_order": "none"}, "notes_on_the_results": {"notes": ["The highest energy at which Ba 5p holds most of the states is −10.84 eV, and the next band begins 5.10 eV above that.", "The remaining notes are on the crystal's structure and ground state.", "The crystal lies 73 meV per atom above another structure of this formula, a measured one (COD 9013413) in space group I4/mmm."]}, "run_times": {"this_property": ["Our DFT code, r²SCAN single point with density of states, 2 runs (24 atoms, 4×4×4 k-mesh, 8×8×8 k-mesh for the density of states): 57 to 72 s each on 16 vCPUs (AMD EPYC).", "Of these, the runs added for the analysis of the shells (methods run: r²SCAN) used 19 vCPU-minutes.", "Of these, the runs added for the analysis of the band edges (methods run: r²SCAN) used 15 vCPU-minutes.", "A calculation may also rest on runs that weren't added for it."]}}